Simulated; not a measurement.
{"formula": "K2UO4", "space_group": "I4/mmm", "property": "point defect", "of": {"defect": "Sr on K's site"}, "method": {"name": "HSE06 supercell at one k-point, with the atoms held where r²SCAN left them after a search in PBEsol, and corrected for its size", "program": "VASP 6.6.1, with our DFT code for the band gap and the permittivities, and pydefect 0.10.1 for the correction"}, "notes": ["Charges from +1 to −1 were calculated, in a supercell of 49 atoms whose images lie 9.5 Å apart. There, at one mean-value k-point, away from Γ, VASP relaxed ten defect structures with PBEsol, and then, with r²SCAN, the best at each charge that the defect held. A relaxation stops, often at its first step in the second functional, once it is predicted to gain under 4 meV more in the first or 8 meV in the second, and that gain is counted. One that runs out of steps may have up to 50 meV left. The size correction (after Kumagai and Oba) uses a static permittivity of 6.1 to 14.8 by axis.", "Only the nearest neighbours are listed, so longer bonds may be left out.", "The remaining notes are on the crystal's structure and ground state.", "Where empty 5f levels set the gap, that in r²SCAN can be far narrower than a hybrid functional's, and we haven't tested it against measurement.", "With spin–orbit coupling a gap in r²SCAN is usually too narrow, so it needn't be nearer the real one than the gap without."], "caution": "Some of these results are doubtful; see the notes after them.", "values": {"host_band_gap_eV": 3.92, "stable_charges": [1, 0], "transition_levels": [{"charges": "+1/0", "above_valence_band_eV": 3.15, "below_conduction_band_eV": 0.77}]}, "structure": {"cell": {"a": 4.34, "c": 13.2}, "sites": [["K", "4e", 0, 0, 0.3491], ["U", "2a", 0, 0, 0], ["O", "4c", 0, 0.5, 0], ["O", "4e", 0, 0, 0.146]], "relaxed_in": "r²SCAN", "starting_structure": "a measured one from the Crystallography Open Database"}, "ground_state": {"method": "r²SCAN", "program": "our DFT code", "energy_above_hull_meV_per_atom": 0, "magnetic_order": "none"}, "notes_on_the_results": {"notes": ["VASP then ran HSE06 on two of the defect's structures and on the perfect cell, with the atoms held. Those are the states that were stable in r²SCAN or might become so, and the hybrid hasn't tested any other charge. The valence-band top is the perfect cell's highest level, moved by r²SCAN's step from its k-point to the true top, and the gap of 3.9 eV is HSE06's by our DFT code. These values leave out spin–orbit coupling, which narrows the ground state's gap by 0.57 eV.", "As the Fermi level rises through the gap, the defect's charge goes from +1 to 0. (+1/0) lies 3.15 eV above the valence-band top and 0.77 eV below the conduction-band bottom. No negative state was found to be stable in the gap.", "Counting from the valence-band top, the study from r²SCAN's energies, in the same gap, has (+1/0) at 2.79 eV.", "At a charge of +1, it has 9 O at 2.60 to 2.92 Å, where K had 9 O at 2.68 to 3.07 Å. At a charge of 0, with one unpaired electron and 89% of the atoms' spin on one U, it has 9 O at 2.58 to 2.93 Å, where K had 9 O at 2.68 to 3.07 Å.", "At a charge of 0, HSE06 leaves a force of 2.3 eV/Å, net of any in the perfect cell, on an atom, so that state might gain up to some tenths of an eV by relaxing.", "Much of the conduction-band bottom lies on U, whose 5f levels r²SCAN misplaces, so the defect's levels are less sure than usual. At a charge of −1 the extra electrons spread widely from each of the search's usual starting structures that settled in PBEsol, whose conduction band lies too low. A DX centre isn't ruled out.", "HSE06 often makes so wide a gap too narrow, by a few tenths of an eV or, in the widest, by over 2 eV, so levels may lie further from one edge or both than is given, and one just inside the true gap may be missed."], "on_the_method": {"known_error": "Twenty donors' levels were 0.13 eV from measured ones on average, but the eight deeper than 0.1 eV were 0.3 off and the worst 1.2."}}, "run_times": {"this_property": ["Our DFT code, r²SCAN single point (7 atoms, 72 k-points): 5 s on 4 vCPUs (AMD EPYC).", "Our DFT code, HSE06 single point (7 atoms, 72 k-points): 16 s on 16 vCPUs (AMD EPYC).", "Our DFT code, r²SCAN single point with band energies (7 atoms, 147 k-points, bands at 4 k-points): 8 s on 4 vCPUs (AMD EPYC).", "Our DFT code, r²SCAN DFPT Γ-point phonons, permittivity and Born charges with their ground state (7 atoms, 147 k-points, 256-point k-mesh for the field's response in a reduced basis, 576-point k-mesh for the sum of the electric susceptibility): 1.9 min on 16 vCPUs (AMD EPYC).", "pydefect, finite-size charge corrections, 10 runs: 2 to 3 s each on 4 vCPUs (AMD EPYC), summing to 25 s.", "Its runs, timed or not, include those on the perfect crystal, and the semilocal search for the defect's structures."]}}